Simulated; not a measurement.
{"formula": "CrFeAl", "space_group": "I4mm", "property": "magnetocrystalline anisotropy and orbital moments", "method": {"name": "r²SCAN with spin–orbit coupling, in the projected form, by second variation, summed by tetrahedra", "program": "dft", "known_error": "On 20 ferromagnetic metals in our tests, given their measured structures and orders, it had the measured easy direction for 16 and the anisotropy constant within a factor of two for 10, but another order can reverse its sign. r²SCAN has no unique form for spins that can tilt. On 60 random magnets with small cells, in the DFT code but with smearing, older PAW data and coarser k-meshes, the spin–orbit part in its multicollinear form, which we trust less, differed from the projected form's by a median of 21%, and had the other sign for 6. In the projected form, second variation came within 10% of self-consistent runs for 56 of the 58 of those that had both."}, "notes": ["The anisotropy is for 0 K, and includes the dipolar energy. We haven't tested the orbital moments against measurements.", "The remaining notes are on the crystal's structure and ground state.", "r²SCAN puts the magnetic metals Cr, Fe and Co too low in energy beside many of their compounds, so one that has been made can seem unstable, most of all where that element is among its competing phases.", "r²SCAN can give a metal moments that are too large, or that the real one lacks, and can choose the wrong order."], "caution": "The crystal's structure or ground state is in some doubt; see the notes after the results.", "values": {"anisotropy_constant_MJ_per_m3": 0.16, "anisotropy_energy_meV_per_magnetic_atom": 0.019, "easy_axis": "c", "hard_axis": "[1 −1 0]", "direction_is_clear_of_the_k_point_error": true, "orbital_moments_μB": {"spins along c": {"Cr": -0.006, "Fe": 0.036}, "spins along [110]": {"Cr": -0.004, "Fe": 0.034}}}, "structure": {"cell": {"a": 2.891, "c": 9.066}, "sites": [["Cr", "2a", 0, 0, 0], ["Fe", "2a", 0, 0, 0.3431], ["Al", "2a", 0, 0, 0.6851]], "relaxed_in": "r²SCAN", "starting_structure": "a calculated one from the Alexandria database"}, "ground_state": {"method": "r²SCAN", "program": "dft", "energy_above_hull_meV_per_atom": 185, "magnetic_order": "antiferromagnetic"}, "notes_on_the_results": {"notes": ["In the calculated order, spins are opposed in half of the Cr–Fe pairs at 2.49 Å and in all of the Cr–Cr pairs at 2.89 Å. The real crystal's pattern can be another.", "Spin–orbit coupling is added to the collinear state by second variation. In r²SCAN the spin moments within atomic spheres are Cr ±2.48, Fe ±1.74 μB. The magnetic atoms are taken to be those of Cr and Fe.", "The easiest direction is c. Spins along [110] cost 0.0190 meV per magnetic atom more, and along [1 −1 0], the hardest, 0.0224. The barrier between the first two is K = 0.161 MJ/m³, to within about 0.028 from the k-points and how they are summed. The order has less symmetry than the crystal, and this is for the domain whose spins are reversed by the shortest step along [1 −1 1] and kept by that along [111].", "In meV per magnetic atom, the energy along [110] less that along c is made of −0.0217 from spin–orbit coupling in second variation with smearing, +0.0008 from removing the smearing and +0.0399 from the dipolar fields between the atoms (without a sample's shape). Half the change in each element's spin–orbit energy is Cr +0.0278, Fe −0.0502, Al +0.0011. That splits what two elements cause together equally between them, and would add up to the first part if second order were exact.", "Orbital moments are means over a site's atoms, projected on orthogonalised (Löwdin) atomic orbitals, in second variation, and positive where parallel to the atom's spin.", "The dipolar part is summed over the spin density of the run without spin–orbit coupling. It leaves out each atom's field on itself, taking an atom to be all the points that lie nearest to it. With touching spheres as the atoms, it would be +0.0404 meV per magnetic atom, in place of +0.0399.", "In its projected form, r²SCAN sees the spin density only along the direction that is being tested, so a tilt of the spins away from that direction has no exchange field.", "The finest k-mesh has 5,400 points. The directions' energies are summed on it by tetrahedra, which have no smearing but converge more slowly with the k-mesh. The density, the spin and orbital moments and the elements' shares have a Gaussian smearing of 0.1 eV. The PAW data and the cutoff, of 561 eV, are the defaults of the DFT code.", "The remaining notes are on the crystal's structure and ground state.", "In its magnetic order, a distortion strains the crystal by up to 0.3%, which is averaged out in the structure that is given."]}, "run_times": {"this_property": ["r²SCAN single point (6 atoms, 675 k-points, spin-polarised): 33 s on 4 vCPUs (Intel Xeon).", "NumPy and SciPy, dipolar sum over the spin density: 3 s on 4 vCPUs (Intel Xeon).", "r²SCAN single point with force-theorem magnetic anisotropy, continued from the converged state (6 atoms, 675 k-points, 5,400-point k-mesh for the non-self-consistent bands, spin-polarised): 4.3 min on 4 vCPUs (Intel Xeon).", "Together these used 19 vCPU-minutes."]}}